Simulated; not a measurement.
{"formula": "LiMgAlH6", "space_group": "P321", "property": "phonon spectrum", "method": {"name": "harmonic phonons by finite displacements in r²SCAN", "program": "The DFT code for the forces and phonopy 4.13 for the interpolation, with our own scripts for the force constants and sums", "known_error": "In our tests of r²SCAN on insulators without moments, the highest optical frequency at Γ, without any longitudinal shift, was typically 1.3% from the measured one (91 crystals) and the entropy at 298 K 1.2% (62), with nine in ten within about 6 and 4%, but one soft polar mode was 30% too low."}, "notes": ["The force constants are from frozen waves at 4 distinct wavevectors, on a superlattice that is at least 8 Å across.", "The LO–TO splitting is from Born charges and ε∞ found by perturbation theory with r²SCAN.", "On a superlattice under 10 Å across the displacements may be off by 5% or more, since it has few of the long waves on which they rest.", "The sums over the modes are given whether or not the crystal survives to each temperature, and leave out anharmonicity and thermal expansion.", "An instability between the calculated wavevectors could be missed, as could a weak one to a uniform strain.", "The Debye temperature is that of a Debye spectrum with the same mean frequency, and can lie far from the usual one, which rests on the sound waves.", "The dispersion's lines are in the reciprocal axes of the conventional cell, and run from Γ up to the wave that doubles the primitive cell. A point with * is interpolated, which is least sure for the lowest branches, and can make a real mode imaginary. At ζ = 0 the longitudinal modes have their shift for that direction. On a superlattice under 10 Å across, a low mode with * can be off by half or more, as one was in our test of HfVGe.", "The remaining notes are on the crystal's structure and ground state.", "The gap in r²SCAN is typically 20 to 30% too narrow, by our tests."], "values": {"has_imaginary_modes": false, "highest_frequency_cm-1": 1720, "optical_frequencies_at_gamma_cm-1": [163, 167, 167, 196, 196, 197, 200, 209, 209, 220, 254, 262, 262, 283, 283, 304, 329, 329, 345, 345, 355, 379, 379, 379, 522, 522, 572, 572, 600, 601, 601, 601, 656, 736, 736, 769, 769, 789, 826, 826, 844, 880, 905, 909, 974, 974, 1019, 1019, 1059, 1062, 1062, 1064, 1064, 1098, 1121, 1158, 1158, 1210, 1210, 1315, 1361, 1361, 1373, 1373, 1423, 1445, 1445, 1458, 1465, 1515, 1515, 1543, 1543, 1591, 1591, 1667, 1708, 1720], "frequencies_at_zone_boundary_cm-1": {"M": [109, 112, 119, 120, 148, 161, 177, 184, 201, 216, 220, 239, 239, 241, 243, 251, 271, 292, 293, 301, 310, 355, 359, 370, 378, 383, 392, 529, 534, 569, 572, 595, 599, 606, 624, 639, 742, 764, 766, 787, 791, 810, 845, 872, 878, 895, 897, 982, 1013, 1015, 1039, 1059, 1062, 1065, 1067, 1099, 1099, 1141, 1158, 1180, 1222, 1243, 1316, 1362, 1370, 1378, 1416, 1422, 1434, 1434, 1459, 1463, 1520, 1533, 1538, 1591, 1595, 1607, 1667, 1712, 1716], "L": [135, 147, 148, 156, 174, 182, 187, 187, 198, 200, 222, 232, 232, 257, 259, 260, 278, 294, 312, 325, 338, 342, 344, 353, 382, 384, 391, 527, 534, 563, 580, 584, 590, 674, 713, 728, 742, 763, 780, 786, 793, 803, 832, 832, 836, 959, 970, 976, 977, 1013, 1021, 1052, 1056, 1058, 1063, 1071, 1102, 1106, 1124, 1187, 1199, 1206, 1281, 1378, 1387, 1392, 1415, 1419, 1454, 1459, 1489, 1510, 1524, 1540, 1540, 1590, 1591, 1593, 1665, 1710, 1710], "A": [142, 154, 154, 170, 170, 183, 188, 188, 213, 216, 216, 217, 217, 244, 266, 268, 274, 274, 307, 326, 328, 328, 358, 362, 362, 398, 398, 526, 526, 582, 582, 596, 596, 654, 696, 718, 751, 751, 790, 791, 791, 806, 827, 827, 856, 940, 940, 994, 994, 1015, 1025, 1061, 1061, 1066, 1070, 1070, 1071, 1128, 1128, 1181, 1193, 1193, 1286, 1371, 1371, 1406, 1406, 1448, 1456, 1456, 1464, 1522, 1522, 1540, 1540, 1592, 1592, 1595, 1665, 1710, 1711]}, "dispersion_cm-1": {"(ζ, 0, 0)": {"ζ = 0": [0, 0, 0, 163, 167, 169, 196, 196, 197, 200, 209, 209, 220, 254, 262, 266, 283, 283, 304, 329, 330, 345, 355, 362, 379, 379, 384, 522, 522, 572, 573, 600, 601, 601, 609, 656, 736, 766, 769, 789, 807, 826, 844, 846, 880, 905, 909, 974, 1018, 1019, 1033, 1059, 1062, 1064, 1064, 1098, 1121, 1124, 1158, 1172, 1210, 1250, 1315, 1361, 1371, 1373, 1406, 1423, 1445, 1445, 1458, 1465, 1515, 1541, 1543, 1588, 1591, 1607, 1667, 1708, 1720], "ζ = 1/4*": [60, 63, 100, 152, 155, 157, 172, 198, 203, 211, 213, 224, 227, 248, 256, 259, 283, 287, 299, 311, 318, 352, 357, 367, 376, 383, 388, 526, 527, 571, 574, 593, 604, 607, 611, 650, 739, 765, 768, 787, 802, 814, 845, 857, 883, 899, 904, 978, 1013, 1018, 1036, 1059, 1062, 1063, 1066, 1098, 1108, 1136, 1158, 1176, 1214, 1248, 1316, 1361, 1371, 1375, 1410, 1422, 1439, 1441, 1459, 1464, 1518, 1537, 1541, 1589, 1592, 1608, 1667, 1710, 1718], "ζ = 1/2": [109, 112, 119, 120, 148, 161, 177, 184, 201, 216, 220, 239, 239, 241, 243, 251, 271, 292, 293, 301, 310, 355, 359, 370, 378, 383, 392, 529, 534, 569, 572, 595, 599, 606, 624, 639, 742, 764, 766, 787, 791, 810, 845, 872, 878, 895, 897, 982, 1013, 1015, 1039, 1059, 1062, 1065, 1067, 1099, 1099, 1141, 1158, 1180, 1222, 1243, 1316, 1362, 1370, 1378, 1416, 1422, 1434, 1434, 1459, 1463, 1520, 1533, 1538, 1591, 1595, 1607, 1667, 1712, 1716]}, "(ζ, ζ, 0)": {"ζ = 0": [0, 0, 0, 163, 167, 169, 196, 196, 197, 200, 209, 209, 220, 254, 262, 266, 283, 283, 304, 329, 330, 345, 355, 362, 379, 379, 384, 522, 522, 572, 573, 600, 601, 601, 609, 656, 736, 766, 769, 789, 807, 826, 844, 846, 880, 905, 909, 974, 1018, 1019, 1033, 1059, 1062, 1064, 1064, 1098, 1121, 1124, 1158, 1172, 1210, 1250, 1315, 1361, 1371, 1373, 1406, 1423, 1445, 1445, 1458, 1465, 1515, 1541, 1543, 1588, 1591, 1607, 1667, 1708, 1720], "ζ = 1/3*": [115, 123, 123, 133, 134, 134, 193, 193, 204, 216, 228, 228, 232, 241, 248, 248, 278, 278, 295, 295, 309, 363, 365, 365, 381, 381, 390, 534, 534, 565, 572, 598, 598, 605, 631, 631, 747, 764, 764, 791, 793, 793, 856, 872, 872, 896, 896, 991, 1011, 1011, 1040, 1054, 1064, 1067, 1067, 1098, 1098, 1148, 1148, 1187, 1231, 1231, 1317, 1366, 1371, 1371, 1422, 1422, 1427, 1431, 1461, 1461, 1521, 1534, 1534, 1593, 1593, 1610, 1667, 1714, 1714], "ζ = 1/2": [109, 112, 119, 120, 148, 161, 177, 184, 201, 216, 220, 239, 239, 241, 243, 251, 271, 292, 293, 301, 310, 355, 359, 370, 378, 383, 392, 529, 534, 569, 572, 595, 599, 606, 624, 639, 742, 764, 766, 787, 791, 810, 845, 872, 878, 895, 897, 982, 1013, 1015, 1039, 1059, 1062, 1065, 1067, 1099, 1099, 1141, 1158, 1180, 1222, 1243, 1316, 1362, 1370, 1378, 1416, 1422, 1434, 1434, 1459, 1463, 1520, 1533, 1538, 1591, 1595, 1607, 1667, 1712, 1716]}, "(0, 0, ζ)": {"ζ = 0": [0, 0, 0, 163, 167, 167, 196, 196, 197, 200, 209, 209, 220, 262, 262, 278, 283, 283, 305, 329, 329, 345, 345, 355, 379, 379, 383, 522, 522, 572, 572, 601, 601, 601, 603, 736, 736, 741, 769, 769, 789, 826, 826, 848, 880, 905, 964, 974, 974, 1019, 1019, 1062, 1062, 1064, 1064, 1098, 1121, 1130, 1158, 1158, 1210, 1210, 1315, 1361, 1361, 1373, 1373, 1441, 1445, 1445, 1458, 1515, 1515, 1543, 1543, 1591, 1591, 1602, 1667, 1708, 1720], "ζ = 1/4*": [94, 95, 139, 164, 166, 176, 181, 190, 199, 202, 218, 223, 240, 240, 243, 276, 281, 288, 308, 320, 336, 341, 351, 356, 370, 385, 394, 513, 537, 560, 569, 604, 621, 631, 647, 716, 743, 761, 765, 785, 795, 810, 819, 840, 883, 941, 945, 970, 1001, 1004, 1008, 1056, 1065, 1065, 1074, 1083, 1104, 1139, 1144, 1154, 1198, 1210, 1303, 1355, 1361, 1391, 1401, 1412, 1451, 1454, 1501, 1524, 1524, 1530, 1547, 1556, 1599, 1611, 1666, 1708, 1716], "ζ = 1/2": [142, 154, 154, 170, 170, 183, 188, 188, 213, 216, 216, 217, 217, 244, 266, 268, 274, 274, 307, 326, 328, 328, 358, 362, 362, 398, 398, 526, 526, 582, 582, 596, 596, 654, 696, 718, 751, 751, 790, 791, 791, 806, 827, 827, 856, 940, 940, 994, 994, 1015, 1025, 1061, 1061, 1066, 1070, 1070, 1071, 1128, 1128, 1181, 1193, 1193, 1286, 1371, 1371, 1406, 1406, 1448, 1456, 1456, 1464, 1522, 1522, 1540, 1540, 1592, 1592, 1595, 1665, 1710, 1711]}}, "density_of_states": {"bin_width_cm-1": 100, "percent_of_modes": [1, 10, 13, 11, 0, 6, 4, 7, 5, 5, 10, 4, 3, 5, 6, 7, 2, 2]}, "mean_frequency_cm-1": 817, "mean_frequency_by_element_cm-1": {"Li": 321, "Mg": 232, "Al": 302, "H": 1083}, "debye_temperature_of_the_mean_frequency_K": 1567, "widest_gap_cm-1": 113, "branch_groups": [{"branches": 27, "range_cm-1": [0, 400], "kinetic_energy_percent": {"Li": 32, "Mg": 32, "Al": 30}}, {"branches": 2, "range_cm-1": [513, 545], "kinetic_energy_percent": {"H": 93}}, {"branches": 22, "range_cm-1": [552, 1040], "kinetic_energy_percent": {"H": 97}}, {"branches": 11, "range_cm-1": [1049, 1250], "kinetic_energy_percent": {"H": 98}}, {"branches": 1, "range_cm-1": [1281, 1317], "kinetic_energy_percent": {"H": 99}}, {"branches": 12, "range_cm-1": [1353, 1547], "kinetic_energy_percent": {"H": 99}}, {"branches": 3, "range_cm-1": [1556, 1611], "kinetic_energy_percent": {"H": 98}}, {"branches": 1, "range_cm-1": [1665, 1667], "kinetic_energy_percent": {"H": 100}}, {"branches": 2, "range_cm-1": [1708, 1720], "kinetic_energy_percent": {"H": 100}}], "zero_point_energy_meV_per_atom": 151.9, "vibrational_free_energy_meV_per_atom": {"50 K": 152, "100 K": 151, "200 K": 148, "298 K": 141, "600 K": 96, "1000 K": -4}, "vibrational_entropy_J_per_K_mol_atoms": {"50 K": 0.3, "100 K": 1.6, "200 K": 5.3, "298 K": 9.0, "600 K": 18.9, "1000 K": 29.0}, "isochoric_heat_capacity_J_per_K_mol_atoms": {"50 K": 0.8, "100 K": 3.4, "200 K": 7.5, "298 K": 10.7, "600 K": 17.7, "1000 K": 21.6}, "isochoric_specific_heat_at_298_K_J_per_g_K": 1.5, "mean_on_site_force_constant_N_per_m": {"Li": 48, "Mg": 104, "Al": 244, "H": 78}, "rms_displacement_along_one_axis_at_298_K_Å": {"Li": 0.128, "Mg": 0.099, "Al": 0.09, "H": 0.152}, "rms_displacement_along_one_axis_at_0_K_Å": {"Li": 0.092, "Mg": 0.06, "Al": 0.054, "H": 0.136}, "rms_displacement_by_axis_at_298_K_Å": {"Li": {"c": 0.133, "perpendicular to c": 0.126}, "Mg": {"c": 0.099, "perpendicular to c": 0.1}, "Al": {"c": 0.095, "perpendicular to c": 0.087}, "H": {"c": 0.157, "perpendicular to c": 0.15}}}, "structure": {"cell": {"a": 7.949, "c": 4.348}, "sites": [["Li", "3e", 0.2955, 0, 0], ["Mg", "3f", 0.6374, 0, 0.5], ["Al", "1b", 0, 0, 0.5], ["Al", "2d", "1/3", "2/3", 0.0034], ["H", "6g", 0.0941, 0.8852, 0.2812], ["H", "6g", 0.127, 0.5461, 0.2294], ["H", "6g", 0.2222, 0.7625, 0.7789]], "relaxed_in": "r²SCAN", "starting_structure": "a calculated one from the Materials Project"}, "ground_state": {"method": "r²SCAN", "program": "dft", "energy_above_hull_meV_per_atom": 0, "magnetic_order": "none"}, "notes_on_the_results": {"notes": ["The optical frequencies at Γ are without the shift of the longitudinal modes, which takes none above the highest.", "The zone's boundary is listed only where a wave doubles the cell. The softest mode there has 45% of its kinetic energy on Mg and 38% on Al."]}, "run_times": {"this_property": ["r²SCAN single point (27 atoms, 72 k-points): 14 s on 4 vCPUs (AMD EPYC).", "r²SCAN single point, 127 runs: from 6 s (27 atoms, 72 k-points) to 22 s (54 atoms, 36 k-points) on 16 vCPUs (AMD EPYC), summing to 25 min.", "r²SCAN DFPT permittivity and Born charges with their ground state (27 atoms, 36 k-points, further k-points of its own for the field's response): 13 s on 16 vCPUs (AMD EPYC).", "phonopy, phonon spectrum and thermal properties from given force constants (27 atoms): 9 s on 4 vCPUs (AMD EPYC).", "phonopy, phonon density of states from given force constants (27 atoms): 5 s on 4 vCPUs (AMD EPYC).", "phonopy, phonon dispersion from given force constants (27 atoms): 2 s on 4 vCPUs (AMD EPYC).", "Together these used 6.7 vCPU-hours."]}}